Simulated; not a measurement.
{"material": "amorphous Ga₀.₆Lu₀.₄O₁.₅ on 4H-SiC", "family": "amorphous insulators on GaN and silicon carbide", "design": {"channel": "4H-SiC", "host": "Ga", "guest": "Lu", "share": 0.4, "nitrogen": 0}, "what": "one cell of amorphous Ga₀.₆Lu₀.₄O₁.₅", "formula": "Ga28Lu18O69", "method": "Quenched from the melt with the learned potential PET-MAD, which also gave the vibrations, and relaxed with its cell in r²SCAN (our DFT code). The gap with vibrations is from one snapshot, so its difference from the gap at rest is noisy. A gap is at Γ. It passes over one filled level for every 20 anions, and up to as many empty ones that are spread over fewer than ten atoms. The optical permittivity is from r²SCAN in VASP.", "check_against_measurements": {"summary": "Barriers for holes were compared with 18 photoemission values from three groups, mostly of simple oxides on GaN. A change of insulator within one group's values was 0.63 eV off, against 1.03 eV for predicting no change, but among the metal oxides alone it was hardly better than predicting no change. Barriers for electrons failed the same check (1.6 eV off, no better than no change), and oxynitrides, the interface's own dipole and the other properties are unchecked.", "properties": {"barrier for holes": {"bar": "missed, with an error in a change of 0.63 eV, where 0.5 was allowed and predicting no change gives 1.03", "least_change_taken_as_resolved": "0.65 eV"}}, "failed": {"barrier for electrons": "an error in a change of 1.63 eV, against a bar of 0.50 and 1.60 for predicting no change"}}, "known_limit": "Against 12 measured cases on GaN and SiC, ten of this method's conduction edges were within about 0.8 eV, as often high as low. MgO's was about 3 eV too low, and that of an oxide of Al and Ti 1.5 eV too high. So a change in the barrier for electrons between insulators was no better than predicting none.", "caveats": ["By our own rule, a cell is partly crystallised if its cations' strongest Bragg peak is over half a perfect crystal's. Glassy ones have 0.15 to 0.4 of it, and some lie between.", "The hybrid's gaps of these glasses can miss those of real films by about 2 eV either way. Silica's is 9.9 eV against a measured 8.9 (Afanas'ev and Stesmans, 2000), and MgO's barriers on GaN are 2.3 eV for holes and 0.1 for electrons, against a measured 1.2 and 2.8 (Supardan and colleagues, 2019)."], "quench_ps": 14.4, "partly_crystallised": false, "density_g_cm3": 7.093, "optical_permittivity_zz": 3.626, "gap_ev": {"r2scan": 2.977, "hse06": 4.129, "dielectric_dependent_pbe0": 5.119, "dielectric_dependent_pbe0_with_vibrations": 4.668}, "cations": {"Ga": {"anions_around": 4.464, "median_bond_angstrom": 1.89}, "Lu": {"anions_around": 6.889, "median_bond_angstrom": 2.257}}, "largest_force_left_ev_angstrom": 0.039, "structure_from_learned_potential": {"lattice_angstrom": [[11.325, 0.0, 0.0], [0.0, 11.325, 0.0], [0.0, 0.0, 11.325]], "sites_fractional": [["Ga", 0.6897, 0.3979, 0.488], ["O", 0.222, 0.2577, 0.7535], ["O", 0.539, 0.3635, 0.1465], ["O", 0.9974, 0.1899, 0.1138], ["O", 0.7932, 0.9879, 0.3316], ["O", 0.0376, 0.286, 0.8947], ["Ga", 0.1879, 0.2259, 0.9137], ["Ga", 0.4149, 0.8438, 0.2227], ["O", 0.0119, 0.5456, 0.4559], ["Lu", 0.7782, 0.2261, 0.9436], ["O", 0.4163, 0.4731, 0.8122], ["O", 0.9233, 0.6454, 0.6699], ["Lu", 0.329, 0.8816, 0.9486], ["Lu", 0.4877, 0.3874, 0.9658], ["Lu", 0.4679, 0.5166, 0.2507], ["O", 0.3653, 0.5126, 0.0692], ["O", 0.0568, 0.4415, 0.7155], ["Lu", 0.8895, 0.7798, 0.0541], ["O", 0.6249, 0.0952, 0.4797], ["O", 0.0116, 0.9423, 0.1393], ["Ga", 0.7863, 0.1393, 0.4254], ["Ga", 0.4987, 0.0673, 0.3771], ["O", 0.1662, 0.0659, 0.9898], ["O", 0.706, 0.7507, 0.9925], ["Ga", 0.5817, 0.1978, 0.7283], ["Ga", 0.6794, 0.8856, 0.2645], ["O", 0.1649, 0.0983, 0.3016], ["O", 0.1243, 0.2991, 0.5162], ["O", 0.7404, 0.5535, 0.4888], ["O", 0.7695, 0.7653, 0.2191], ["O", 0.2181, 0.8604, 0.5523], ["O", 0.7472, 0.8836, 0.5607], ["O", 0.4861, 0.7112, 0.1705], ["O", 0.1795, 0.5746, 0.8734], ["Ga", 0.2889, 0.6264, 0.9816], ["Lu", 0.0191, 0.4774, 0.9071], ["O", 0.1543, 0.0791, 0.5595], ["O", 0.3106, 0.3993, 0.2773], ["O", 0.3029, 0.2847, 0.0118], ["Ga", 0.452, 0.5016, 0.5194], ["Ga", 0.9304, 0.3069, 0.2151], ["O", 0.4916, 0.9302, 0.8644], ["Lu", 0.2481, 0.4873, 0.7184], ["O", 0.0361, 0.0597, 0.7718], ["O", 0.4146, 0.9632, 0.1066], ["O", 0.8783, 0.7486, 0.4488], ["Ga", 0.6437, 0.2852, 0.231], ["Ga", 0.4978, 0.6136, 0.7923], ["O", 0.0561, 0.886, 0.391], ["O", 0.3974, 0.7099, 0.8839], ["Ga", 0.0203, 0.0038, 0.9263], ["Ga", 0.8953, 0.9118, 0.4446], ["Ga", 0.2567, 0.3945, 0.127], ["Lu", 0.7523, 0.6998, 0.606], ["O", 0.6827, 0.9635, 0.1195], ["Ga", 0.4175, 0.9778, 0.7285], ["O", 0.4691, 0.6254, 0.6263], ["O", 0.4787, 0.8921, 0.6028], ["Lu", 0.0623, 0.7269, 0.522], ["Ga", 0.6286, 0.6589, 0.1058], ["Ga", 0.2106, 0.9793, 0.4256], ["O", 0.8939, 0.464, 0.2104], ["Ga", 0.6183, 0.9713, 0.5854], ["O", 0.2653, 0.9488, 0.779], ["O", 0.8588, 0.3698, 0.5925], ["O", 0.5545, 0.1419, 0.2431], ["O", 0.0227, 0.8411, 0.9177], ["O", 0.2146, 0.6182, 0.5785], ["O", 0.5331, 0.9063, 0.3311], ["O", 0.6606, 0.6252, 0.7601], ["O", 0.6617, 0.0497, 0.7275], ["O", 0.7291, 0.2869, 0.3722], ["O", 0.8902, 0.0645, 0.5288], ["O", 0.6147, 0.1198, 0.9715], ["O", 0.8198, 0.4293, 0.8639], ["O", 0.9791, 0.6785, 0.1741], ["Ga", 0.958, 0.4965, 0.5965], ["O", 0.4379, 0.1373, 0.6928], ["Lu", 0.2015, 0.4749, 0.4188], ["Lu", 0.0314, 0.2484, 0.6974], ["Lu", 0.8556, 0.0113, 0.7049], ["O", 0.0058, 0.8583, 0.6614], ["O", 0.9011, 0.6411, 0.9159], ["Lu", 0.3602, 0.7459, 0.5209], ["Lu", 0.8585, 0.0616, 0.1624], ["O", 0.6369, 0.3203, 0.626], ["O", 0.8573, 0.0386, 0.9603], ["O", 0.7779, 0.2423, 0.1395], ["O", 0.8426, 0.2036, 0.7615], ["O", 0.6577, 0.5626, 0.2343], ["O", 0.2455, 0.7619, 0.0721], ["O", 0.3567, 0.0809, 0.444], ["O", 0.1157, 0.4639, 0.0761], ["Ga", 0.5449, 0.0614, 0.1015], ["Ga", 0.9443, 0.7624, 0.7935], ["O", 0.3834, 0.6008, 0.4036], ["O", 0.8007, 0.8477, 0.7922], ["Lu", 0.8207, 0.6089, 0.3194], ["O", 0.5439, 0.4227, 0.416], ["Ga", 0.7656, 0.3503, 0.7283], ["O", 0.6085, 0.5427, 0.9808], ["Ga", 0.1399, 0.9586, 0.672], ["Ga", 0.113, 0.0815, 0.1491], ["Lu", 0.6713, 0.9288, 0.9124], ["Ga", 0.0478, 0.5277, 0.2094], ["O", 0.1583, 0.6153, 0.2962], ["O", 0.0812, 0.3544, 0.2855], ["O", 0.2901, 0.8527, 0.3263], ["O", 0.6262, 0.3014, 0.847], ["Ga", 0.7436, 0.5821, 0.8941], ["Lu", 0.2976, 0.212, 0.5807], ["O", 0.9258, 0.1799, 0.3309], ["Lu", 0.1306, 0.7867, 0.2251], ["Ga", 0.0811, 0.2197, 0.3828], ["O", 0.3325, 0.3998, 0.5612]]}, "structure_after_r2scan": {"lattice_angstrom": [[11.285, -0.039, 0.042], [-0.039, 11.244, -0.322], [0.042, -0.322, 11.46]], "sites_fractional": [["Ga", 0.6868, 0.3956, 0.4981], ["O", 0.2208, 0.2626, 0.7535], ["O", 0.5335, 0.3552, 0.1455], ["O", 0.9998, 0.1897, 0.1139], ["O", 0.7937, 0.9843, 0.3273], ["O", 0.036, 0.2867, 0.8957], ["Ga", 0.1868, 0.2286, 0.9099], ["Ga", 0.4097, 0.8422, 0.21], ["O", 0.0078, 0.5338, 0.4625], ["Lu", 0.7821, 0.228, 0.9461], ["O", 0.4159, 0.4693, 0.8158], ["O", 0.9209, 0.6477, 0.6635], ["Lu", 0.3274, 0.8865, 0.9455], ["Lu", 0.4894, 0.3867, 0.9671], ["Lu", 0.4659, 0.5174, 0.2511], ["O", 0.3659, 0.5147, 0.0738], ["O", 0.0546, 0.4421, 0.7212], ["Lu", 0.8965, 0.7828, 0.0485], ["O", 0.626, 0.0969, 0.4792], ["O", 0.0091, 0.9424, 0.14], ["Ga", 0.7871, 0.1406, 0.4246], ["Ga", 0.5015, 0.0693, 0.3736], ["O", 0.1677, 0.0656, 0.9878], ["O", 0.7098, 0.7458, 0.99], ["Ga", 0.5798, 0.1981, 0.7269], ["Ga", 0.679, 0.8807, 0.2571], ["O", 0.165, 0.0968, 0.2993], ["O", 0.1213, 0.2962, 0.5175], ["O", 0.728, 0.5558, 0.4937], ["O", 0.7642, 0.7501, 0.2136], ["O", 0.2159, 0.8597, 0.5408], ["O", 0.7469, 0.8846, 0.5557], ["O", 0.4948, 0.7079, 0.1778], ["O", 0.183, 0.5749, 0.8845], ["Ga", 0.2974, 0.6287, 0.9883], ["Lu", 0.0197, 0.4803, 0.914], ["O", 0.157, 0.0791, 0.5642], ["O", 0.3055, 0.405, 0.2737], ["O", 0.3056, 0.2839, 0.006], ["Ga", 0.4503, 0.4974, 0.5184], ["Ga", 0.9333, 0.3096, 0.2182], ["O", 0.4913, 0.9315, 0.8619], ["Lu", 0.2465, 0.4911, 0.7212], ["O", 0.0376, 0.0617, 0.7693], ["O", 0.4212, 0.9635, 0.1018], ["O", 0.8779, 0.7467, 0.4422], ["Ga", 0.6435, 0.2955, 0.2364], ["Ga", 0.4977, 0.6085, 0.793], ["O", 0.0528, 0.8899, 0.3891], ["O", 0.4012, 0.7097, 0.8892], ["Ga", 0.0211, 0.0098, 0.9194], ["Ga", 0.8926, 0.9121, 0.4393], ["Ga", 0.2572, 0.3933, 0.1244], ["Lu", 0.7495, 0.7051, 0.6138], ["O", 0.6875, 0.9577, 0.1169], ["Ga", 0.42, 0.9781, 0.7295], ["O", 0.4636, 0.6214, 0.633], ["O", 0.4794, 0.89, 0.5997], ["Lu", 0.0596, 0.7226, 0.5099], ["Ga", 0.6387, 0.6542, 0.1134], ["Ga", 0.2134, 0.9812, 0.4235], ["O", 0.898, 0.4691, 0.2162], ["Ga", 0.6168, 0.9733, 0.5777], ["O", 0.2666, 0.9409, 0.7732], ["O", 0.8479, 0.3749, 0.5967], ["O", 0.5627, 0.1449, 0.2475], ["O", 0.0254, 0.846, 0.9103], ["O", 0.2092, 0.6194, 0.5859], ["O", 0.5324, 0.9093, 0.3214], ["O", 0.6602, 0.6184, 0.7617], ["O", 0.6589, 0.0502, 0.723], ["O", 0.7322, 0.289, 0.3759], ["O", 0.8883, 0.0689, 0.5281], ["O", 0.6253, 0.1155, 0.9775], ["O", 0.8212, 0.4307, 0.8704], ["O", 0.9966, 0.6776, 0.145], ["Ga", 0.9591, 0.4937, 0.6036], ["O", 0.4337, 0.1369, 0.6949], ["Lu", 0.1954, 0.4718, 0.4206], ["Lu", 0.0322, 0.2442, 0.6945], ["Lu", 0.8536, 0.0105, 0.6995], ["O", 0.005, 0.8587, 0.6566], ["O", 0.9053, 0.6456, 0.9045], ["Lu", 0.3569, 0.7405, 0.5328], ["Lu", 0.8552, 0.0651, 0.1615], ["O", 0.631, 0.3223, 0.6332], ["O", 0.8593, 0.0402, 0.9577], ["O", 0.7806, 0.2496, 0.1431], ["O", 0.8433, 0.2043, 0.7599], ["O", 0.6554, 0.5482, 0.2363], ["O", 0.2612, 0.7705, 0.0821], ["O", 0.3591, 0.0849, 0.4419], ["O", 0.1151, 0.4584, 0.082], ["Ga", 0.5515, 0.0635, 0.1045], ["Ga", 0.9466, 0.7644, 0.787], ["O", 0.3832, 0.5979, 0.4091], ["O", 0.7974, 0.8447, 0.7828], ["Lu", 0.809, 0.6, 0.3292], ["O", 0.5426, 0.4125, 0.4167], ["Ga", 0.7637, 0.3498, 0.7347], ["O", 0.6154, 0.5371, 0.9872], ["Ga", 0.142, 0.9566, 0.6676], ["Ga", 0.1139, 0.0818, 0.1469], ["Lu", 0.6724, 0.9243, 0.9124], ["Ga", 0.0487, 0.5372, 0.2104], ["O", 0.141, 0.6306, 0.316], ["O", 0.08, 0.3532, 0.292], ["O", 0.288, 0.8626, 0.3155], ["O", 0.6272, 0.2966, 0.852], ["Ga", 0.7436, 0.5872, 0.8953], ["Lu", 0.299, 0.213, 0.5821], ["O", 0.9234, 0.1785, 0.3277], ["Lu", 0.1267, 0.7973, 0.2268], ["Ga", 0.078, 0.2187, 0.3808], ["O", 0.327, 0.4005, 0.5591]]}, "run_times": ["r²SCAN and HSE06 on the channel's crystal in our DFT code (8 atoms): 8 s on 16 vCPUs (Intel Xeon).", "melt, quench and vibrations of the glass with PET-MAD, 6 runs (115 atoms): 1,586 to 1,708 s each on 4 vCPUs (AMD EPYC, Intel Xeon).", "r²SCAN relaxation of the glass in our DFT code, 6 runs (115 atoms): 341 to 1,049 s each on 16 vCPUs (Intel Xeon).", "levels of the glass in our DFT code, once with HSE06 and twice with dielectric-dependent PBE0, 6 runs (115 atoms): 651 to 1,281 s each on 16 vCPUs (Intel Xeon).", "melt and quench of the insulator on the channel with PET-MAD, 10 runs (285 atoms): 728 to 1,676 s each on 16 vCPUs (AMD EPYC, Intel Xeon).", "r²SCAN relaxation of the stack in our DFT code, 10 runs (381 atoms): 230 to 863 s each on 16 vCPUs (Intel Xeon)."]}